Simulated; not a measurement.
{"formula": "Ac2MgRuO6", "space_group": "Fm-3m", "property": "relaxed structure and formation energy", "method": {"name": "r²SCAN", "program": "dft", "known_error": "On oxides and halides in our tests, it missed measured formation enthalpies by 0.07 eV per atom and volumes by 1% on average."}, "notes": ["A learned potential took the relaxation's first steps, and DFT finished it. No distortion of lower symmetry was looked for, except any that an order of spins or orbitals brings, so the crystal may be unstable against one.", "The values with spin–orbit coupling rest on a further run, with no atom moved and the spins started along c. All the others leave it out.", "The hull is built from a list of measured and predicted phases of these elements, in the same method. Most of those were relaxed by a learned potential and then loosely by DFT, which in a few left the potential's cell as it was.", "In our tests the cohesive energies of 22 transition metals missed by 0.4 eV per atom on average, and a compound carries its elements' errors in proportion.", "The formation energy is relative to hcp Mg, fcc Ac, hcp Ru and O₂ molecules.", "Our list of phases has no other structure of this formula, so none was compared.", "Actinium has no stable isotope, so this crystal is radioactive.", "The magnetic orders were compared without spin–orbit coupling, which is strong on Ru, and can change which is lowest.", "r²SCAN can choose the wrong magnetic order, or give one to a crystal that really has none."], "caution": "Some of these results are doubtful; see the notes after them.", "structure": {"cell": {"a": 7.978}, "sites": [["Mg", "4a", 0, 0, 0], ["Ac", "8c", 0.25, 0.25, 0.25], ["Ru", "4b", 0.5, 0.5, 0.5], ["O", "24e", 0.2522, 0, 0]], "relaxed_in": "r²SCAN", "before_relaxation": {"source": "a calculated one from the Alexandria database", "space_group": "Fm-3m", "cell": {"a": 8.035}, "sites": [["Mg", "4a", 0, 0, 0], ["Ac", "8c", 0.25, 0.25, 0.25], ["Ru", "4b", 0.5, 0.5, 0.5], ["O", "24e", 0.2516, 0, 0]]}}, "values": {"formation_energy_eV_per_atom": -2.861, "energy_above_hull_meV_per_atom": 0, "cohesive_energy_eV_per_atom": 6.07, "band_gap_eV": 0.22, "gap_is_direct": false, "least_direct_gap_eV": 0.44, "density_g_per_cm3": 8.84, "volume_Å3_per_atom": 12.69, "magnetic_order": "ferromagnetic", "kind_of_order_is_decided_in_this_method": true, "net_moment_μB_per_formula_unit": 2.0, "formation_energy_with_spin_orbit_eV_per_atom": -2.855, "band_gap_with_spin_orbit_eV": 0.21, "dimensions_of_bonding": 3, "is_polar": false, "nearest_neighbours_Å": {"Ru–O": 1.98, "Mg–O": 2.01, "Ac–O": 2.82}, "neighbours": {"Mg": "6 O at 2.01 Å [MgO₆ octahedron]", "Ac": "12 O at 2.82 Å [AcO₁₂ cuboctahedron]", "Ru": "6 O at 1.98 Å [RuO₆ octahedron]", "O": "1 Ru at 1.98 Å, 1 Mg at 2.01 Å and 4 Ac at 2.82 Å"}, "shortest_distances_of_other_pairs_Å": {"Mg–Ac": 3.45, "Ac–Ru": 3.45, "Mg–Ru": 3.99, "Ac–Ac": 3.99}, "lowest_mixture_of_other_formulas": [{"formula": "Ac3Mg2RuO9", "space_group": "P-3m1", "share_of_atoms": 0.75, "formation_energy_eV_per_atom": -2.972, "structure_is_from": "Alexandria"}, {"formula": "Ac2RuO5", "space_group": "I4/m", "share_of_atoms": 0.156, "formation_energy_eV_per_atom": -2.787, "structure_is_by_analogy": true}, {"formula": "Ac4Ru6O19", "space_group": "I23", "share_of_atoms": 0.081, "formation_energy_eV_per_atom": -2.134, "structure_is_by_analogy": true}, {"formula": "Ru", "share_of_atoms": 0.014}], "energy_above_that_mixture_meV_per_atom": -27}, "notes_on_the_results": {"notes": ["Through its 6 O, Mg shares faces with 8 Ac, and corners with 6 Ru. Through its 12 O, Ac shares faces with 4 Mg, 6 Ac and 4 Ru, and corners with 12 Ac. Through its 6 O, Ru shares faces with 8 Ac, and corners with 6 Mg.", "A distortion to a lower symmetry strains the crystal by up to 1.1% and shifts atoms by up to 0.02 Å, which is averaged out in the structure that is given.", "The band gap is indirect, from a point near k = (0.99, 0.5, 0.01) to Γ. Both edges of the gap belong to the minority spin. The least direct gap within one spin lies at a point near k = (0.96, 0.5, 0.04). Here k is in the reciprocal axes of the conventional cell.", "Without a U, the gap in r²SCAN of a compound with moments on an open d shell can be several times too narrow."]}, "run_times": {"relaxation_and_ground_state": ["The learned potential PET-MAD, first guess at the structure, which DFT may not use (10 atoms): 9 s on 4 vCPUs (AMD EPYC).", "r²SCAN single point, 14 runs: from 7 s (10 atoms, 6×6×6 k-mesh, light settings) to 90 s (20 atoms, 108 k-points, spin-polarised, light settings) on 4 vCPUs (Intel Xeon), summing to 6.7 min.", "r²SCAN single point, 5 runs (spin-polarised): from 21 s (20 atoms, 150 k-points) to 65 s (40 atoms, 128 k-points, light settings) on 16 vCPUs, summing to 3.3 min.", "r²SCAN relaxation, 4 runs (spin-polarised): from 28 s (10 atoms, 7×7×7 k-mesh, 5 steps) to 54 s (10 atoms, 175 k-points, 8 steps) on 16 vCPUs, summing to 2.7 min.", "r²SCAN single point with band energies (10 atoms, 7×7×7 k-mesh, bands at 113 k-points, spin-polarised): 29 s on 16 vCPUs (Intel Xeon).", "r²SCAN single point with band energies, 2 runs (10 atoms, spin-polarised): 25 s (98 k-points, bands at 17 k-points) and 39 s (7×7×7 k-mesh, bands at 26 k-points) on 4 vCPUs (Intel Xeon).", "r²SCAN+SOC single point with band energies (10 atoms, 98 k-points, bands at 17 k-points): 61 s on 16 vCPUs (Intel Xeon).", "Together these used 2.5 vCPU-hours."]}}